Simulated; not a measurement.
{"material": "TaGe₂ on InP(110)", "family": "semiconductors under one contact", "design": {"semiconductor": "InP", "face": "(110)", "contact": "TaGe2"}, "name": "TaGe₂ on InP(110)", "semiconductor": "InP", "semiconductor_face": "(110)", "contact": "TaGe2", "contact_structure": "CrSi₂ type", "contact_space_group": "P6_222", "spin": "none, so any magnetic order is left out", "terminating_element": null, "segregated_element": null, "method": "Periodic cells of alternating semiconductor and contact, each with two interfaces and its own orientation of the contact, which takes the strain. The learned potential PET-MAD chose each cell's endings and arrangement. Our DFT code then relaxed all but the semiconductor's middle in r²SCAN (PAW, 480 eV). A barrier joins r²SCAN's Fermi level to the bulk's HSE06 band edges through the electrostatic potential in that middle, with spin–orbit coupling in the valence edge. It and the interface energy are means of the cell's two interfaces. The interface energy is against the bulk semiconductor and the strained contact, whose strain energy is the learned potential's, at the chemical potentials given, which are in the middle of any range that is left free, and against the pure element for any added atoms. That with no reservoir has each cell at the potentials that favour it least, of those that the two crystals allow. A relaxation has settled once its forces are under 0.12 eV/Å and the next step promises under 0.03 eV, or once they are under 0.35 eV/Å and two steps have gained under 0.03 eV.", "check_against_measurements": {"summary": "The calculated electron barriers were compared with 84 published values, for cleanly laid metals and a few silicides on 16 semiconductors, and their difference between two semiconductors under one contact was 0.42 eV off (root mean square), or 0.38 eV without two partly finished cases. Diamond, SiC, GaN and ZnO were then set aside, as their barriers had been 0.6 to 1.2 eV off in separate checks of changing the contact, and on the other eleven it was 0.30 eV off, against 0.58 eV for predicting none, with barriers that were 0.16 eV too low on average, and nearly 0.4 eV on ZnS, ZnTe and CdTe. The difference between two contacts on one III–V crystal was worse than predicting none, and so was that between two nitrides or other such compounds on Si or Ge. On Ge, counting a later comparison, six of the seven contacts that were calculated under 0.35 eV measure 0.49 to 0.60. The ordered alloys, InAs, GaSb, AlSb, AlP, BP, BAs, BeTe, CdSe, the polar faces of CdS, compound contacts on any of these but Si and Ge, hole barriers, interface energies and the effect of changing the face are unchecked.", "properties": {"electron barrier": {"bar": "missed, with an error in a change of 0.42 eV, against a bar of 0.40 and 1.50 for predicting no change, once two partly finished cases are counted", "least_change_taken_as_resolved": "0.45 eV"}}, "failed": {"a barrier's change between two contacts on one III–V crystal": "an error in a change of 0.22 eV, against a bar of 0.40 and 0.17 for predicting no change", "a barrier's change between two nitrides or other such compounds on Si or Ge": "an error in a change of 0.36 eV, against a bar of 0.40 and 0.26 for predicting no change"}}, "notes": ["every interface is clean and at 0 K; the search lets the outer 3 to 4 Å of each crystal mix, which for a reactive metal can take up most or all of the contact, as that may be only 11 Å thick", "the search is short and can miss the lowest arrangement, and the barriers have no image lowering or band bending", "the k-mesh is shifted to leave out the zone's centre, so states at a band's very edge aren't sampled; a negative barrier means that the Fermi level lies in the band, and its size is rough", "VASP supplied the band edges' small steps from the k-mesh to the true extrema, and the spin–orbit shift"], "caution": "Some of these results are doubtful; see the notes after them.", "electron_barrier_eV": 0.26, "hole_barrier_eV": 1.07, "hse06_band_gap_eV": 1.34, "interface_energy_J_per_m2": 0.94, "interface_energy_with_no_reservoir_J_per_m2": 1.1, "values_are": "means over the cells", "cells_without_a_result": 0, "barrier_standard_error_eV": 0.14, "barrier_standard_error_is": "from the 0.14 eV by which such a contact's cells usually scatter", "chemical_potentials_against_the_elements_eV": {"In": -0.38, "P": -0.38, "Ta": -0.3, "Ge": -0.15}, "cells": [{"contact_face": "(10-10)", "contact_strains_percent": [1.1, -3.0], "area_angstrom2": 98.6, "formula": "Ge58In47P49Ta33", "electron_barrier_eV": 0.26, "hole_barrier_eV": 1.07, "interface_energy_J_per_m2": 0.94, "k_mesh": [4, 2, 1], "largest_force_eV_per_angstrom": 0.045, "relaxation_settled": true, "thickest_mixed_layer_angstrom": 1.8, "contact_atoms": 91, "contact_atoms_over_3.6_angstrom_from_the_semiconductors": 58, "structure_from_the_learned_potential": {"lattice_angstrom": [[8.349, 0.0, 0.0], [0.0, 11.807, 0.0], [-2.084, 3.012, 40.004]], "species": ["Ta", "Ta", "Ta", "Ge", "Ge", "Ge", "Ge", "Ge", "Ge", "Ge", "Ge", "Ta", "Ta", "Ta", "Ta", "Ta", "Ge", "Ta", "P", "Ge", "P", "P", "In", "In", "P", "P", "In", "Ge", "In", "In", "P", "P", "In", "P", "P", "In", "P", "P", "In", "In", "In", "P", "P", "In", "In", "In", "In", "In", "P", "P", "P", "P", "In", "In", "In", "In", "P", "P", "P", "P", "In", "In", "In", "In", "P", "P", "P", "P", "In", "In", "In", "In", "P", "P", "P", "P", "In", "In", "In", "In", "P", "P", "P", "P", "In", "In", "In", "In", "P", "P", "P", "P", "In", "P", "P", "In", "In", "In", "P", "P", "In", "P", "P", "P", "In", "P", "In", "In", "In", "In", "P", "P", "In", "In", "P", "P", "Ge", "Ge", "Ta", "Ta", "Ta", "Ta", "Ta", "Ta", "Ge", "Ge", "Ge", "Ge", "Ge", "Ge", "Ge", "Ge", "Ge", "Ta", "Ta", "Ta", "Ge", "Ge", "Ge", "Ge", "Ge", "Ge", "Ge", "Ge", "Ge", "Ta", "Ta", "Ta", "Ta", "Ta", "Ta", "Ge", "Ge", "Ge", "Ge", "Ge", "Ge", "Ge", "Ge", "Ge", "Ta", "Ta", "Ta", "Ge", "Ge", "Ge", "Ge", "Ge", "Ge", "Ge", "Ge", "Ge", "Ta", "Ta", "Ta", "Ta", "Ta", "Ta", "Ge", "Ge", "Ge", "Ge", "Ge", "Ge", "Ge", "Ge", "Ge"], "cartesian_positions_angstrom": [[6.788, 10.654, -15.758], [1.199, 6.666, -15.747], [4.03, 2.748, -15.685], [5.667, 8.33, -15.141], [2.196, 8.978, -15.037], [5.086, 5.11, -14.953], [2.941, 0.423, -14.886], [0.079, 4.388, -14.88], [7.928, 1.069, -14.654], [5.451, 0.576, -14.151], [2.546, 4.937, -13.737], [4.171, 10.073, -13.657], [1.629, 2.488, -13.582], [3.804, 7.214, -13.606], [6.896, 6.492, -13.593], [6.41, 3.028, -13.548], [7.495, 9.201, -13.542], [1.143, 10.946, -13.494], [3.991, 2.873, -13.116], [1.031, 7.113, -13.009], [2.301, 9.041, -12.148], [5.7, 8.365, -12.128], [8.343, 4.498, -11.862], [4.932, 5.186, -11.768], [1.823, 1.154, -11.466], [6.438, 1.563, -11.382], [4.268, 0.026, -11.372], [8.148, 11.723, -11.34], [6.106, 8.865, -9.522], [2.056, 9.074, -9.511], [4.253, 4.312, -9.418], [8.19, 10.38, -9.408], [2.143, 2.82, -9.387], [0.119, 4.352, -9.302], [4.158, 10.443, -9.241], [6.386, 2.892, -9.213], [2.102, 7.457, -7.45], [6.255, 7.378, -7.411], [4.16, 5.894, -7.361], [0.038, 5.957, -7.307], [8.347, 11.788, -7.275], [2.088, 1.443, -7.265], [6.279, 1.426, -7.197], [4.178, 0.04, -7.191], [2.087, 2.952, -5.218], [2.087, 8.855, -5.218], [6.262, 2.952, -5.218], [6.262, 8.855, -5.218], [0.0, 10.331, -5.218], [0.0, 4.428, -5.218], [4.174, 10.331, -5.218], [4.174, 4.428, -5.218], [4.174, 5.904, -3.131], [4.174, 0.0, -3.131], [0.0, 5.904, -3.131], [0.0, 0.0, -3.131], [2.087, 1.476, -3.131], [2.087, 7.38, -3.131], [6.262, 1.476, -3.131], [6.262, 7.38, -3.131], [6.262, 8.855, -1.044], [6.262, 2.952, -1.044], [2.087, 8.855, -1.044], [2.087, 2.952, -1.044], [4.174, 4.428, -1.044], [4.174, 10.331, -1.044], [0.0, 4.428, -1.044], [0.0, 10.331, -1.044], [0.0, 0.0, 1.044], [0.0, 5.904, 1.044], [4.174, 0.0, 1.044], [4.174, 5.904, 1.044], [6.262, 7.38, 1.044], [6.262, 1.476, 1.044], [2.087, 7.38, 1.044], [2.087, 1.476, 1.044], [2.087, 2.952, 3.131], [2.087, 8.855, 3.131], [6.262, 2.952, 3.131], [6.262, 8.855, 3.131], [0.0, 10.331, 3.131], [0.0, 4.428, 3.131], [4.174, 10.331, 3.131], [4.174, 4.428, 3.131], [4.174, 5.904, 5.218], [4.174, 0.0, 5.218], [0.0, 5.904, 5.218], [0.0, 0.0, 5.218], [2.087, 1.476, 5.218], [2.087, 7.38, 5.218], [6.262, 1.476, 5.218], [6.262, 7.38, 5.218], [6.256, 8.887, 7.212], [0.018, 10.277, 7.217], [4.163, 10.301, 7.276], [2.08, 8.807, 7.289], [2.116, 3.024, 7.303], [6.229, 2.971, 7.322], [8.317, 4.43, 7.385], [4.188, 4.525, 7.449], [0.072, 11.767, 9.224], [2.178, 1.406, 9.274], [6.238, 7.564, 9.323], [1.903, 7.284, 9.329], [4.23, 11.713, 9.388], [6.333, 1.435, 9.382], [8.105, 5.868, 9.523], [4.166, 6.126, 9.55], [1.764, 8.865, 11.284], [6.331, 8.979, 11.477], [8.328, 10.661, 11.528], [4.016, 10.217, 11.54], [7.189, 2.159, 11.725], [2.077, 1.762, 11.796], [7.625, 5.174, 12.096], [4.471, 5.979, 12.198], [2.015, 5.694, 12.879], [4.669, 1.95, 12.898], [6.256, 7.116, 13.625], [5.824, 4.224, 13.644], [0.346, 0.272, 13.616], [3.566, 11.471, 13.616], [0.684, 3.581, 13.672], [3.173, 7.919, 13.637], [0.45, 7.812, 14.039], [6.17, 11.646, 14.056], [3.276, 3.778, 14.331], [1.625, 9.987, 14.704], [5.081, 9.384, 14.713], [7.221, 2.121, 14.963], [2.148, 1.573, 15.022], [7.725, 5.486, 15.105], [4.443, 6.024, 15.152], [4.697, 1.837, 15.753], [1.906, 5.771, 15.771], [7.502, 9.703, 15.743], [3.556, 11.27, 16.359], [6.315, 7.411, 16.434], [0.735, 3.442, 16.441], [0.304, 0.201, 16.407], [3.081, 8.15, 16.347], [5.862, 4.131, 16.47], [3.296, 3.797, 17.123], [6.08, 11.653, 17.028], [0.552, 7.752, 17.029], [2.141, 1.488, 17.883], [4.908, 9.355, 17.892], [7.707, 5.435, 17.909], [7.256, 2.156, 17.906], [1.704, 10.053, 17.867], [4.474, 6.104, 17.912], [4.702, 1.818, 18.618], [7.481, 9.7, 18.586], [1.912, 5.776, 18.622], [0.746, 3.488, 19.33], [3.54, 11.357, 19.298], [6.317, 7.424, 19.322], [0.298, 0.169, 19.31], [3.072, 8.04, 19.312], [5.874, 4.105, 19.347], [3.306, 3.8, 20.038], [6.09, 11.671, 20.03], [0.517, 7.731, 20.03], [2.163, 1.492, 20.716], [4.936, 9.354, 20.719], [7.73, 5.43, 20.75], [7.241, 2.173, 20.737], [1.666, 10.042, 20.697], [4.451, 6.105, 20.743], [1.922, 5.764, 21.433], [4.699, 1.834, 21.434], [7.477, 9.693, 21.42], [0.736, 3.466, 22.179], [3.515, 11.327, 22.131], [6.296, 7.39, 22.172], [5.892, 4.147, 22.184], [0.3, 0.194, 22.121], [3.091, 8.065, 22.178], [3.317, 3.798, 23.006], [6.094, 11.671, 22.982], [0.512, 7.71, 22.989], [7.697, 5.435, 23.694], [2.088, 1.496, 23.602], [4.917, 9.386, 23.646], [7.259, 2.176, 23.666], [1.664, 10.012, 23.591], [4.521, 6.054, 23.684]]}, "structure_relaxed_in_r2scan": {"lattice_angstrom": [[8.349, 0.0, 0.0], [0.0, 11.807, 0.0], [-2.07, 3.004, 40.022]], "species": ["Ta", "Ta", "Ta", "Ge", "Ge", "Ge", "Ge", "Ge", "Ge", "Ge", "Ge", "Ta", "Ta", "Ta", "Ta", "Ta", "Ge", "Ta", "P", "Ge", "P", "P", "In", "In", "P", "P", "In", "Ge", "In", "In", "P", "P", "In", "P", "P", "In", "P", "P", "In", "In", "In", "P", "P", "In", "In", "In", "In", "In", "P", "P", "P", "P", "In", "In", "In", "In", "P", "P", "P", "P", "In", "In", "In", "In", "P", "P", "P", "P", "In", "In", "In", "In", "P", "P", "P", "P", "In", "In", "In", "In", "P", "P", "P", "P", "In", "In", "In", "In", "P", "P", "P", "P", "In", "P", "P", "In", "In", "In", "P", "P", "In", "P", "P", "P", "In", "P", "In", "In", "In", "In", "P", "P", "In", "In", "P", "P", "Ge", "Ge", "Ta", "Ta", "Ta", "Ta", "Ta", "Ta", "Ge", "Ge", "Ge", "Ge", "Ge", "Ge", "Ge", "Ge", "Ge", "Ta", "Ta", "Ta", "Ge", "Ge", "Ge", "Ge", "Ge", "Ge", "Ge", "Ge", "Ge", "Ta", "Ta", "Ta", "Ta", "Ta", "Ta", "Ge", "Ge", "Ge", "Ge", "Ge", "Ge", "Ge", "Ge", "Ge", "Ta", "Ta", "Ta", "Ge", "Ge", "Ge", "Ge", "Ge", "Ge", "Ge", "Ge", "Ge", "Ta", "Ta", "Ta", "Ta", "Ta", "Ta", "Ge", "Ge", "Ge", "Ge", "Ge", "Ge", "Ge", "Ge", "Ge"], "cartesian_positions_angstrom": [[6.779, 10.697, -15.798], [1.196, 6.674, -15.753], [4.027, 2.769, -15.702], [5.683, 8.34, -15.126], [2.175, 8.996, -15.019], [5.065, 5.13, -14.965], [2.936, 0.429, -14.903], [0.068, 4.384, -14.892], [7.924, 1.09, -14.665], [5.416, 0.612, -14.185], [2.531, 4.955, -13.752], [4.19, 10.078, -13.668], [1.619, 2.482, -13.58], [3.843, 7.238, -13.593], [6.905, 6.476, -13.621], [6.386, 3.06, -13.558], [7.493, 9.24, -13.566], [1.167, 10.983, -13.477], [3.975, 2.921, -13.101], [1.001, 7.164, -13.048], [2.305, 9.03, -12.148], [5.707, 8.369, -12.145], [8.378, 4.548, -11.861], [4.892, 5.226, -11.742], [1.801, 1.149, -11.436], [6.395, 1.551, -11.364], [4.282, -0.035, -11.376], [8.136, 11.731, -11.32], [6.095, 8.856, -9.546], [2.043, 9.042, -9.525], [4.274, 4.305, -9.426], [8.182, 10.37, -9.402], [2.155, 2.816, -9.386], [0.141, 4.363, -9.33], [4.134, 10.428, -9.227], [6.412, 2.899, -9.222], [2.1, 7.452, -7.437], [6.254, 7.382, -7.409], [4.162, 5.891, -7.374], [0.036, 5.952, -7.321], [8.351, 11.779, -7.286], [2.086, 1.437, -7.258], [6.293, 1.428, -7.196], [4.188, 0.048, -7.201], [2.087, 2.952, -5.218], [2.087, 8.855, -5.218], [6.262, 2.952, -5.218], [6.262, 8.855, -5.218], [0.0, 10.331, -5.218], [0.0, 4.428, -5.218], [4.174, 10.331, -5.218], [4.174, 4.428, -5.218], [4.174, 5.904, -3.131], [4.174, 0.0, -3.131], [0.0, 5.904, -3.131], [0.0, 0.0, -3.131], [2.087, 1.476, -3.131], [2.087, 7.38, -3.131], [6.262, 1.476, -3.131], [6.262, 7.38, -3.131], [6.262, 8.855, -1.044], [6.262, 2.952, -1.044], [2.087, 8.855, -1.044], [2.087, 2.952, -1.044], [4.174, 4.428, -1.044], [4.174, 10.331, -1.044], [0.0, 4.428, -1.044], [0.0, 10.331, -1.044], [0.0, 0.0, 1.044], [0.0, 5.904, 1.044], [4.174, 0.0, 1.044], [4.174, 5.904, 1.044], [6.262, 7.38, 1.044], [6.262, 1.476, 1.044], [2.087, 7.38, 1.044], [2.087, 1.476, 1.044], [2.087, 2.952, 3.131], [2.087, 8.855, 3.131], [6.262, 2.952, 3.131], [6.262, 8.855, 3.131], [0.0, 10.331, 3.131], [0.0, 4.428, 3.131], [4.174, 10.331, 3.131], [4.174, 4.428, 3.131], [4.174, 5.904, 5.218], [4.174, 0.0, 5.218], [0.0, 5.904, 5.218], [0.0, 0.0, 5.218], [2.087, 1.476, 5.218], [2.087, 7.38, 5.218], [6.262, 1.476, 5.218], [6.262, 7.38, 5.218], [6.262, 8.897, 7.212], [0.024, 10.288, 7.226], [4.16, 10.299, 7.282], [2.079, 8.807, 7.294], [2.125, 3.013, 7.317], [6.221, 2.951, 7.337], [8.315, 4.408, 7.371], [4.189, 4.519, 7.444], [0.072, 11.778, 9.246], [2.177, 1.414, 9.312], [6.232, 7.551, 9.296], [1.894, 7.267, 9.309], [4.197, 11.672, 9.43], [6.313, 1.416, 9.41], [8.098, 5.846, 9.508], [4.162, 6.111, 9.563], [1.684, 8.826, 11.276], [6.316, 8.949, 11.456], [8.28, 10.655, 11.537], [3.949, 10.135, 11.59], [7.175, 2.26, 11.693], [2.132, 1.765, 11.818], [7.626, 5.188, 12.084], [4.47, 5.922, 12.192], [2.063, 5.708, 12.834], [4.698, 1.925, 12.88], [6.227, 7.156, 13.617], [5.852, 4.22, 13.648], [0.407, 0.286, 13.604], [3.548, 11.48, 13.645], [0.702, 3.606, 13.646], [3.206, 7.955, 13.616], [0.443, 7.817, 14.1], [6.19, 11.656, 14.115], [3.299, 3.759, 14.286], [1.658, 9.993, 14.737], [5.075, 9.412, 14.736], [7.244, 2.13, 14.918], [2.153, 1.592, 15.027], [7.716, 5.498, 15.058], [4.45, 6.019, 15.112], [4.704, 1.83, 15.733], [1.907, 5.807, 15.701], [7.532, 9.731, 15.74], [3.553, 11.27, 16.343], [6.316, 7.428, 16.412], [0.746, 3.47, 16.412], [0.318, 0.234, 16.392], [3.101, 8.153, 16.338], [5.885, 4.123, 16.438], [3.315, 3.814, 17.109], [6.109, 11.681, 17.023], [0.542, 7.746, 17.031], [2.149, 1.517, 17.876], [4.934, 9.384, 17.87], [7.711, 5.437, 17.897], [7.269, 2.18, 17.9], [1.686, 10.042, 17.854], [4.491, 6.112, 17.897], [4.712, 1.832, 18.602], [7.488, 9.716, 18.597], [1.923, 5.787, 18.608], [0.746, 3.506, 19.332], [3.533, 11.364, 19.284], [6.319, 7.432, 19.33], [0.311, 0.185, 19.302], [3.099, 8.055, 19.302], [5.887, 4.119, 19.344], [3.314, 3.809, 20.034], [6.097, 11.675, 20.021], [0.536, 7.749, 20.022], [2.169, 1.495, 20.715], [4.947, 9.36, 20.715], [7.729, 5.439, 20.755], [7.25, 2.183, 20.734], [1.681, 10.057, 20.712], [4.457, 6.119, 20.752], [1.92, 5.796, 21.434], [4.709, 1.84, 21.422], [7.489, 9.708, 21.435], [0.743, 3.495, 22.178], [3.536, 11.344, 22.141], [6.308, 7.403, 22.192], [5.888, 4.14, 22.194], [0.315, 0.214, 22.135], [3.099, 8.085, 22.169], [3.313, 3.815, 22.985], [6.111, 11.683, 22.996], [0.514, 7.728, 23.022], [7.695, 5.435, 23.724], [2.096, 1.512, 23.625], [4.924, 9.376, 23.673], [7.273, 2.189, 23.68], [1.683, 10.045, 23.632], [4.531, 6.074, 23.715]]}}], "notes_on_the_results": {"notes": ["in its cell the two crystals have mixed, so the interface isn't abrupt: the barrier there is that of the mixed layer found, and not of the contact's own crystal and face, and the interface energy includes the heat of that reaction, as far as this thin cell and short search let it go", "the search could add or remove atoms at the chemical potentials given, as if from a reservoir, and the interface energy includes what that gained; had the two crystals been their only source, with pure elements left over, the same cells would give 1.10 J/m², or less if those elements reacted in turn"]}, "run_times": ["structure search with the learned potential PET-MAD, 2 runs (187 to 218 atoms): 1,188 to 1,605 s each on 16 vCPUs (AMD EPYC).", "r²SCAN relaxation in our DFT code (187 atoms): 412 s on 16 vCPUs (AMD EPYC).", "r²SCAN single point in our DFT code (187 atoms): 376 s on 60 vCPUs (Intel Xeon)."]}